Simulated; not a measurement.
{"formula": "Al2GeS4", "space_group": "Cccm", "property": "electronic permittivity and Born charges", "method": {"name": "HSE06 perturbation theory, with the ions held, on the structure from r²SCAN", "program": "dft", "known_error": "In our tests of HSE06 on 19 crystals without moments, the electronic permittivity was typically 2% from the measured one, and at worst 35% too low."}, "notes": ["The indices and the reflectance, at normal incidence, hold well below the gap and above the vibrations, and the polarisability is by Clausius and Mossotti's relation. A single permittivity is a mean over directions, and the single index and the reflectance follow from the mean electronic permittivity. The principal indices are listed lowest first, and the birefringence is their spread.", "Tensors have x along a and y in the plane of a and b, and a Born tensor is that of the atom at its site's listed position, with a row for each direction of the field. An element's sites are numbered in the structure's order.", "The remaining notes are on the crystal's structure and ground state.", "The gap in r²SCAN is typically 20 to 30% too narrow, by our tests."], "caution": "Some of these results are doubtful; see the notes after them.", "structure": {"cell": {"a": 5.944, "b": 9.948, "c": 9.92}, "sites": [["Al", "8l", 0.0016, 0.265, 0], ["Ge", "4a", 0, 0, 0.25], ["S", "8k", 0.25, 0.25, 0.1719], ["S", "8l", 0.2266, 0.9201, 0]], "relaxed_in": "r²SCAN", "starting_structure": "a guess, made by putting other elements into another crystal's structure, and relaxing or resizing it with learned potentials"}, "values": {"electronic_permittivity": 7.24, "refractive_index": 2.69, "principal_refractive_indices": [2.547, 2.744, 2.773], "birefringence": 0.226, "reflectance_below_the_gap": 0.21, "electronic_polarisability_Å3_per_formula_unit": 23.6, "electronic_permittivity_tensor": [[6.49, 0, 0], [0, 7.69, 0], [0, 0, 7.53]], "born_charges_e": [{"site": "Al", "mean": 2.66, "tensor": [[3.37, -0.7, 0], [0.01, 2.33, 0], [0, 0, 2.26]]}, {"site": "Ge", "mean": 4.79, "tensor": [[3.03, 0, 0], [0, 5.59, 0], [0, 0, 5.73]]}, {"site": "S1", "mean": -2.51, "tensor": [[-2.48, -0.79, 0], [-1.15, -2.59, 0], [0, 0, -2.46]]}, {"site": "S2", "mean": -2.54, "tensor": [[-2.41, 0.52, 0], [0.36, -2.54, 0], [0, 0, -2.68]]}]}, "ground_state": {"method": "r²SCAN", "program": "dft", "energy_above_hull_meV_per_atom": 128, "magnetic_order": "none"}, "notes_on_the_results": {"notes": ["Those differ slightly, which adds to the error of any difference between the runs, and can by itself fail a check.", "The field's first k-mesh was too coarse, so HSE06's response is from a finer one.", "The structure's stability wasn't tested in HSE06. In r²SCAN a vibration at Γ is imaginary, at 136i cm⁻¹."]}, "run_times": {"this_property": ["HSE06 single point (14 atoms, 18 k-points): 10 s on 16 vCPUs (Intel Xeon).", "HSE06 DFPT permittivity and Born charges with their ground state (14 atoms, 18 k-points): 7.8 min on 16 vCPUs (AMD EPYC).", "r²SCAN DFPT permittivity and Born charges with their ground state (14 atoms, 18 k-points): 22 s on 16 vCPUs (AMD EPYC).", "r²SCAN DFPT permittivity and Born charges with their ground state (14 atoms, 48 k-points, further k-points of its own for the field's response): 19 s on 16 vCPUs (AMD EPYC).", "HSE06 DFPT permittivity and Born charges with their ground state (14 atoms, 75 k-points, further k-points of its own for the field's response): 86 s on 32 vCPUs (Intel Xeon).", "Together these used 3.1 vCPU-hours."]}}